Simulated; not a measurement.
{"series": "Crystals of Ru with 1 ligand bound by 4 C, 1 ligand bound by 6 C", "what_changes": "the ligands, or the crystal's form", "about": "These values are gathered from the members' own records, and the series may have further members that aren't given here. A pair of members is compared in the methods that have both. The methods disagree on it if two put it in opposite orders, each by more than any stated margin, and it's otherwise too close to tell if one is within that margin. Signs are counted likewise. A percentage is null where the mean size is within the margin. Agreement between methods doesn't show that they're right.", "quantities": [{"quantity": "the static energy of sublimation, in kJ/mol", "methods_and_checks": ["Plane-wave PAW DFT in VASP 6.6.1, at 520 eV, without spin–orbit coupling. rev-vdW-DF2 relaxed the crystal, with its cell and in its starting symmetry unless a mode at Γ proved clearly unstable, and the free molecule. r²SCAN-D4, r²SCAN+rVV10 and, in all but the dearest crystals, PBE0-D4 are single points on those structures. The compound is taken to stay this crystal and to evaporate whole: melting, other crystal forms, the loss of a ligand and decomposition weren't calculated, so a value doesn't show that it can be sublimed. In a check against measurements, rev-vdW-DF2 met our marks for enthalpies and temperatures, but missed our mark for changes between like compounds. They're mostly halides, carbonyls, cyclopentadienyls and β-diketonates, with no amide or alkoxide. Some vibrations, single points and gases' shapes were redone after its first scores. On 69 measured crystals the enthalpy's mean error was 13% in rev-vdW-DF2, 13% in r²SCAN-D4, 19% in r²SCAN+rVV10 and 11% in PBE0-D4, with biases of +8%, +3%, +17% and +3%. Part of that is the measurements', as two of one compound differ by 13% on average, in the 39 that have several. In rev-vdW-DF2 the change between 92 like pairs was off by 14 kJ/mol (81% of its mean size), with the right sign in 40 of the 53 changes of 10 kJ/mol or more. On 29, the kelvins at which a measured pressure is reached were off by 8%, 12%, 8% and 12%, in that order of methods, and the pressures by a mean 1.0, 1.6, 1.0 and 1.7 powers of ten. For the 16 metal-organics, hypothetical packings included, log10 of the calculated pressure over the measured one averaged +1.2, +1.9, +0.1 and +2.4, and 9 M(acac)3's entropies of sublimation were 12 to 20% too high, which r²SCAN+rVV10's high enthalpies offset. Hypothetical packings were off by 24% in 25 enthalpies and 15% in 6 temperatures, in rev-vdW-DF2. The worst temperature, ZrBr4's, was off by -44%."], "members": [{"member": "Ru(C6H8)(C6H6) (C6H8 is C1=CCCC=C1; C6H6 is c1ccccc1) in P2_12_12_1, COD 7205561", "note": "Free Ru(C6H8)(C6H6) has 1 mode under 15 cm⁻¹ in size. Unless it's only a group's turning, such a mode swings too far in the harmonic model, and each may overstate the pressure two to four times.", "rev-vdW-DF2": 100.9, "r²SCAN-D4": 92.0, "r²SCAN+rVV10": 107.2, "PBE0-D4": 89.0}, {"member": "Ru(cod)(C7H7F) (cod is C1CC=CCCC=C1; C7H7F is Cc1ccc(F)cc1) in P2_1/c, COD 4069667", "rev-vdW-DF2": 111.0, "r²SCAN-D4": 101.7, "r²SCAN+rVV10": 120.3, "PBE0-D4": 95.8}, {"member": "Ru(cod)(C6H4F2) (cod is C1CC=CCCC=C1; C6H4F2 is Fc1ccc(F)cc1) in P2_12_12_1, COD 4069668", "rev-vdW-DF2": 105.0, "r²SCAN-D4": 95.6, "r²SCAN+rVV10": 113.9, "PBE0-D4": 90.1}, {"member": "Ru(C10H16)(cod) (C10H16 is C=C[CH-]CCC(C)=C([CH2-])C; cod is C1CC=CCCC=C1) in Pbca, COD 7053168", "rev-vdW-DF2": 118.8, "r²SCAN-D4": 104.8, "r²SCAN+rVV10": 124.9, "PBE0-D4": 96.3}, {"member": "Ru(C9H12)(C10H8) (C9H12 is C1=CC2CC=CC(C1)C2; C10H8 is c1ccc2ccccc2c1) in P-1, COD 1512065", "rev-vdW-DF2": 122.2, "r²SCAN-D4": 111.5, "r²SCAN+rVV10": 128.5, "PBE0-D4": 111.5}, {"member": "Ru(cod)(C7H5F3) (cod is C1CC=CCCC=C1; C7H5F3 is FC(F)(F)c1ccccc1) in P2_12_12_1, COD 4069666", "rev-vdW-DF2": 110.1, "r²SCAN-D4": 99.9, "r²SCAN+rVV10": 119.6, "PBE0-D4": 93.8}, {"member": "Ru(C11H18)(cod) (C11H18 is C=C(CC(C)=C([CH2-])C)[C-](C)C; cod is C1CC=CCCC=C1) in P2_1/c, COD 4078693", "rev-vdW-DF2": 125.9, "r²SCAN-D4": 111.0, "r²SCAN+rVV10": 131.9, "PBE0-D4": 101.8}, {"member": "Ru(C10H14)(C10H8) (C10H14 is CC1=CCC2C=CCC1C2; C10H8 is c1ccc2ccccc2c1) in P2_1/c, COD 1512066", "rev-vdW-DF2": 128.0, "r²SCAN-D4": 116.9, "r²SCAN+rVV10": 136.0, "PBE0-D4": 114.2}, {"member": "Ru(C18H30)(cod) (C18H30 is CCc1c(CC)c(CC)c(CC)c(CC)c1CC; cod is C1CC=CCCC=C1) in P-1, COD 7011840", "rev-vdW-DF2": 149.5, "r²SCAN-D4": 128.9, "r²SCAN+rVV10": 154.6, "PBE0-D4": 119.7}], "agreement": {"margin": 2.0, "all methods": {"on_each_member's_sign": {"agree": 9, "disagree": 0}, "on_each_pair's_order": {"agree": 32, "disagree": 1, "too_close_to_tell": 3}}, "r²SCAN-D4 against rev-vdW-DF2": {"on_each_member's_sign": {"agree": 9, "disagree": 0}, "on_each_pair's_order": {"agree": 34, "disagree": 0, "too_close_to_tell": 2}, "mean_difference": -12.1, "mean_absolute_difference_as_percent_of_the_mean_size": 10.2, "mean_absolute_difference_in_changes_between_members_as_percent_of_their_mean_size": 24.1}, "r²SCAN+rVV10 against rev-vdW-DF2": {"on_each_member's_sign": {"agree": 9, "disagree": 0}, "on_each_pair's_order": {"agree": 35, "disagree": 0, "too_close_to_tell": 1}, "mean_difference": 7.28, "mean_absolute_difference_as_percent_of_the_mean_size": 6.1, "mean_absolute_difference_in_changes_between_members_as_percent_of_their_mean_size": 11.4}, "PBE0-D4 against rev-vdW-DF2": {"on_each_member's_sign": {"agree": 9, "disagree": 0}, "on_each_pair's_order": {"agree": 32, "disagree": 1, "too_close_to_tell": 3}, "mean_difference": -17.7, "mean_absolute_difference_as_percent_of_the_mean_size": 14.9, "mean_absolute_difference_in_changes_between_members_as_percent_of_their_mean_size": 43.0}}}, {"quantity": "the temperature at which the crystal's vapour pressure is 133 Pa, in K", "methods_and_checks": ["Plane-wave PAW DFT in VASP 6.6.1, at 520 eV, without spin–orbit coupling. rev-vdW-DF2 relaxed the crystal, with its cell and in its starting symmetry unless a mode at Γ proved clearly unstable, and the free molecule. r²SCAN-D4, r²SCAN+rVV10 and, in all but the dearest crystals, PBE0-D4 are single points on those structures. The compound is taken to stay this crystal and to evaporate whole: melting, other crystal forms, the loss of a ligand and decomposition weren't calculated, so a value doesn't show that it can be sublimed. Every method shares rev-vdW-DF2's harmonic vibrations. The crystal has no thermal expansion or disorder, which overstates the entropy of sublimation and the pressure. The gas is ideal, with one conformer and any mirror image. Above its melting point the real pressure is the liquid's, which is lower. In a check against measurements, rev-vdW-DF2 met our marks for enthalpies and temperatures, but missed our mark for changes between like compounds. They're mostly halides, carbonyls, cyclopentadienyls and β-diketonates, with no amide or alkoxide. Some vibrations, single points and gases' shapes were redone after its first scores. On 69 measured crystals the enthalpy's mean error was 13% in rev-vdW-DF2, 13% in r²SCAN-D4, 19% in r²SCAN+rVV10 and 11% in PBE0-D4, with biases of +8%, +3%, +17% and +3%. Part of that is the measurements', as two of one compound differ by 13% on average, in the 39 that have several. In rev-vdW-DF2 the change between 92 like pairs was off by 14 kJ/mol (81% of its mean size), with the right sign in 40 of the 53 changes of 10 kJ/mol or more. On 29, the kelvins at which a measured pressure is reached were off by 8%, 12%, 8% and 12%, in that order of methods, and the pressures by a mean 1.0, 1.6, 1.0 and 1.7 powers of ten. For the 16 metal-organics, hypothetical packings included, log10 of the calculated pressure over the measured one averaged +1.2, +1.9, +0.1 and +2.4, and 9 M(acac)3's entropies of sublimation were 12 to 20% too high, which r²SCAN+rVV10's high enthalpies offset. Hypothetical packings were off by 24% in 25 enthalpies and 15% in 6 temperatures, in rev-vdW-DF2. The worst temperature, ZrBr4's, was off by -44%."], "members": [{"member": "Ru(C6H8)(C6H6) (C6H8 is C1=CCCC=C1; C6H6 is c1ccccc1) in P2_12_12_1, COD 7205561", "note": "Free Ru(C6H8)(C6H6) has 1 mode under 15 cm⁻¹ in size. Unless it's only a group's turning, such a mode swings too far in the harmonic model, and each may overstate the pressure two to four times.", "rev-vdW-DF2": 362.0, "r²SCAN-D4": 328.0, "r²SCAN+rVV10": 387.0, "PBE0-D4": 316.0}, {"member": "Ru(C9H12)(C10H8) (C9H12 is C1=CC2CC=CC(C1)C2; C10H8 is c1ccc2ccccc2c1) in P-1, COD 1512065", "rev-vdW-DF2": 435.0, "r²SCAN-D4": 395.0, "r²SCAN+rVV10": 459.0, "PBE0-D4": 395.0}], "agreement": {"margin": 5.0, "all methods": {"on_each_member's_sign": {"agree": 2, "disagree": 0}, "on_each_pair's_order": {"agree": 1, "disagree": 0}}, "r²SCAN-D4 against rev-vdW-DF2": {"on_each_member's_sign": {"agree": 2, "disagree": 0}, "on_each_pair's_order": {"agree": 1, "disagree": 0}, "mean_difference": -37.0, "mean_absolute_difference_as_percent_of_the_mean_size": 9.3, "mean_absolute_difference_in_changes_between_members_as_percent_of_their_mean_size": 8.2}, "r²SCAN+rVV10 against rev-vdW-DF2": {"on_each_member's_sign": {"agree": 2, "disagree": 0}, "on_each_pair's_order": {"agree": 1, "disagree": 0}, "mean_difference": 24.5, "mean_absolute_difference_as_percent_of_the_mean_size": 6.1, "mean_absolute_difference_in_changes_between_members_as_percent_of_their_mean_size": 1.4}, "PBE0-D4 against rev-vdW-DF2": {"on_each_member's_sign": {"agree": 2, "disagree": 0}, "on_each_pair's_order": {"agree": 1, "disagree": 0}, "mean_difference": -43.0, "mean_absolute_difference_as_percent_of_the_mean_size": 10.8, "mean_absolute_difference_in_changes_between_members_as_percent_of_their_mean_size": 8.2}}}]}